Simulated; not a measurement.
{"formula": "Rb3ZrSe3", "space_group": "C2/m", "property": "orbital make-up of the electronic states", "method": {"name": "r²SCAN+rVV10, with Löwdin's projections of the states", "program": "our DFT code", "known_error": "In our tests on 61 crystals, our DFT code and VASP agreed within 0.05 eV on a centre and 1 point on a share nine times in ten, but another choice of orbitals often changes a share by 10 to 60% of itself, and typically moves a centre by 0.1 eV, or by 0.3 for an early metal's d and 0.7 for a metal's p."}, "notes": ["Our DFT code projects the states on free atoms' orbitals, made orthogonal by Löwdin's method, and our own script averages over energy, so counts and shares are approximate.", "A shell's centre is the mean energy of the middle 80% of its filled states, over all its element's atoms, and its marks are the means around their 10% and 90% points. Its count includes its share of the bonds, so a formally empty shell has one too.", "Energies are from the valence-band top, and states are counted down to −17 eV. A shell may have gaps between its marks, so its centre is a mean and needn't be a level. Weight in a distant band can pull a mark far out, and the centre too.", "The shares of the highest filled and the lowest empty state are means over any states that are degenerate with them. Those within 0.3 eV can differ, since a flatter band nearby can outweigh that state.", "These states are calculated without spin–orbit coupling, which would split Rb 4p and Se 4p."], "caution": "Some of these results are doubtful; see the notes after them.", "values": {"filled_shells": {"Rb 4p": {"electrons_per_atom": 6.0, "centre_eV": -12.74, "lower_mark_eV": -13.3, "upper_mark_eV": -12.4}, "Zr 4d": {"electrons_per_atom": 3.0, "centre_eV": null, "lower_mark_eV": null, "upper_mark_eV": -0.1}, "Se 4p": {"electrons_per_atom": 5.0, "centre_eV": -3.35, "lower_mark_eV": -4.2, "upper_mark_eV": -2.6}}, "shares_within_0.3_eV_of_the_valence_band_top_percent": {"Zr 4d": 80, "Se 4p": 7, "the rest": 13}, "shares_within_0.3_eV_of_the_conduction_band_bottom_percent": {"Zr 4d": 29, "Se 4p": 9, "the rest": 62}, "shares_of_the_highest_filled_state_percent": {"Zr 4d": 83, "Se 4p": 8, "the rest": 9}, "shares_of_the_lowest_empty_state_percent": {"Zr 4d": 10, "Se 4p": 3, "the rest": 87}}, "structure": {"cell": {"a": 9.155, "b": 13.73, "c": 8.416, "beta": 104.09}, "sites": [["Rb", "4g", 0, 0.1695, 0], ["Rb", "4h", 0, 0.2734, 0.5], ["Rb", "4i", 0.3904, 0, 0.1357], ["Zr", "4i", 0.1563, 0, 0.6394], ["Se", "4i", 0.1175, 0, 0.3193], ["Se", "8j", 0.209, 0.3484, 0.2225]], "relaxed_in": "r²SCAN+rVV10", "starting_structure": "a calculated one from the Alexandria database"}, "ground_state": {"method": "r²SCAN+rVV10", "program": "our DFT code", "energy_above_hull_meV_per_atom": 35, "magnetic_order": "none"}, "notes_on_the_results": {"notes": ["Part of Zr 4d lies far down, among the s bands, which pull its lower mark down to −7.7 eV, and can pull its centre too, which comes out at −2.87 eV, so neither is given as a value.", "The highest energy at which Rb 4p holds most of the states is −12.30 eV, and the next band begins 7.65 eV above that.", "The rest of the states lies in shells that aren't named, such as most elements' outer s, or in no orbital, as between the atoms. At the conduction-band bottom it is so large that the named shells are a poor description. Most metals' empty p shells aren't projected on, so their neighbours' counts and shares take in part of that weight.", "The remaining notes are on the crystal's structure and ground state.", "At its size, the gap in r²SCAN+rVV10 is typically 20 to 40% too narrow, by our tests, and can be under half the real one."]}, "run_times": {"this_property": ["Our DFT code, r²SCAN+rVV10 single point with density of states (14 atoms, 4×4×4 k-mesh, 448-point k-mesh for the density of states): 59 s on 16 vCPUs (Intel Xeon)."]}}